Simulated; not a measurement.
{"formula": "Y2Ni3RuP4", "space_group": "P-4m2", "property": "Bader charges", "method": {"name": "r²SCAN, with Bader's analysis of the density", "program": "our DFT code", "known_error": "In our tests on over 100 crystals, our DFT code's and VASP's mean charges of an element differed by 0.01 e in the median, and by about 0.3 e at most, in perchlorates, where our DFT code's match a calculation with all the electrons."}, "notes": ["Sites are numbered by element in the order of the structure's list, and are given only where an element's atoms differ by 0.05 e or more.", "A Bader charge is not an oxidation state: in a salt it's usually smaller, and in an alloy it also counts how the atoms share the space.", "Our own script averages the atoms' charges, and gives any maximum of the density on a bond between two like atoms of a non-metal or metalloid to those atoms.", "Electrons between the atoms, as in an electride, count as an atom's unless the density has a maximum there."], "caution": "The crystal's structure or ground state is in some doubt; see the notes after the results.", "values": {"mean_charges_e": {"Y": 1.76, "Ni": -0.12, "Ru": -0.34, "P": -0.7}, "charges_of_unlike_sites_e": {"Ni1": 0.01, "Ni2": -0.19, "P1": -0.59, "P2": -0.6, "P3": -0.81}, "mean_basin_volumes_Å3": {"Y": 13.9, "Ni": 11.9, "Ru": 16.7, "P": 16.3}}, "structure": {"cell": {"a": 3.971, "c": 9.217}, "sites": [["Y", "2g", 0, 0.5, 0.2603], ["Ni", "1a", 0, 0, 0], ["Ni", "2g", 0, 0.5, 0.6154], ["Ru", "1b", 0.5, 0.5, 0], ["P", "1c", 0.5, 0.5, 0.5], ["P", "1d", 0, 0, 0.5], ["P", "2g", 0, 0.5, 0.8613]], "relaxed_in": "r²SCAN", "starting_structure": "a calculated one from the Alexandria database"}, "ground_state": {"method": "r²SCAN", "program": "our DFT code", "energy_above_hull_meV_per_atom": 64, "magnetic_order": "ferromagnetic", "kind_of_order_is_decided_in_this_method": false}, "notes_on_the_results": {"notes": ["The remaining notes are on the crystal's structure and ground state.", "The magnetic order is undecided, since the lowest states are too close to rank with confidence. DFT often gives a metal weak moments that the real one lacks, so this one's may not be real."]}, "run_times": {"this_property": ["Our DFT code, r²SCAN single point with Bader charges (10 atoms, 648 k-points, spin-polarised): 33 s on 16 vCPUs (AMD EPYC)."]}}